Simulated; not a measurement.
{"step": "NH3* → NH2* + H*", "covered_by": "acac*, 3 in the cell, or 1.8 a nm²", "abbreviations": {"acac": "acetylacetonate, C5H7O2"}, "face": "Mo(321)", "about": "Part of a network of reactions for the thermal atomic layer deposition of Mo on itself. The slab was cut from the crystal at rev-vdW-DF2's lattice (a = 3.149 Å), and is 8.2 Å thick, with its lowest 45% of atoms held. It has narrow (110) terraces, between close-packed steps. In rev-vdW-DF2's tests of this slab with Cl, CO and an adatom, a finer k-mesh than the energies' moved an energy of adsorption by up to 0.02 eV (0.9%), a wider cell (where the site was the same) by 0.010 eV (0.5%), and more held layers by 0.007 eV (0.4%), where the percentages are of those energies' mean size.", "method": "Plane-wave PAW DFT in our DFT code. rev-vdW-DF2 made the structures and vibrations, from starts that learned potentials proposed, and r²SCAN+rVV10, optB88-vdW and RPBE are single points on those structures. optB88-vdW is close kin to rev-vdW-DF2, so their agreement shows little. RPBE has no dispersion, so it binds large fragments too weakly, to the slab and to each other. A star marks what is adsorbed. Energies are electronic, with no zero-point energy unless they say so. PET-MAD ran with D3 dispersion. The slab is Mo99, with its lowest 45 atoms held, in a cell of 1.67 nm² by 27.5 Å, with a dipole correction. Its k-mesh is 2×2 shifted for structures and 2×2 shifted for energies, which are extrapolated from a Gaussian smearing of 0.2 eV. Each energy had a search for lower electronic states. rev-vdW-DF2's also tested for a magnet, and the other methods have spin only where it found one. In a bond or a structure the slab's atoms are marked (s) and the layer's (l), and z is from the slab's highest atom under the layer alone. Atoms count as bonded within 1.22 times the sum of their covalent radii plus 0.1 Å, and hollows of different stacking aren't told apart. Wavenumbers are with the slab held still, so by the reduced mass the stretch of a bond to one of its atoms is too low, by up to about half where that atom is much the lighter. The layer is held still too, so the stretch of a heavy atom's bond to one of its light atoms can be several times too low. The layer's copies are spectators, and whatever the equation names is added to them. Every structure has that same count, which stay whole on the slab but are arranged anew, and its energy is taken against the layer alone, as its own search arranged it, which needn't be the lowest way. What is added can squeeze the spectators into the rest of a small cell, which can cost more than on a wide face at this coverage. Only a metal atom that is added, bare or in a complex, may bond to spectators, and not if one of its ligands is their like. Any other bond to one counts as another species, and so as another step. Whether such a layer would form, or last at a process's temperature, isn't tested here. Each reactant and product is at its lowest found, in a cell of its own with the whole layer.", "the_layer_alone_in_rev-vdW-DF2": {"copies_by_their_bonds": {"C to 1 Mo; C to 2 Mo (×2); O to 2 Mo (×2)": 2, "O to 2 Mo (×2)": 1}}, "search": "The learned potential PET-MAD began 18 scans and 40 guesses with the bonds half made, tried tops in 112 further arrangements of the spectators, and refined the lowest. DFT tried 3 of its lowest paths, and a lower one may exist. Moves between sites, of the spectators too, are taken to be faster than the step.", "known_errors": ["Against 15 barriers of small molecules on Ru, Rh, Ir and NiAl, derived from measurements (three are those of functionals that match molecular beams, one of them RPBE), the mean absolute error was 0.41 eV (46% of the mean size) in rev-vdW-DF2, 0.50 (55%) in r²SCAN+rVV10, 0.35 (39%) in optB88-vdW and 0.16 (18%) in RPBE. On average rev-vdW-DF2 put the 7 from the gas 0.56 eV (77%) too low, the 5 splittings on the surface 0.29 eV (31%) too low and the 3 recombinations 0.28 eV (22%) too high. In rev-vdW-DF2, 29 differences between them of over 0.2 eV (0.87 on average) were 58% off, and 86% had the right sign. So rev-vdW-DF2 missed our pass mark (0.2 eV and 25%, with differences under 50% off and 85% right in sign). RPBE met it. Trends between faces are barely tested. No measured case had a halogen, a precursor or a large ligand, or was on Mo or a silicide.", "That check is of clean faces. Among spectators only two values were checked, water's binding among O on Ru and CO's barrier to burning among O on Rh (with 0.44 of a layer, against the measured 0.5), and the mean absolute error was 0.18 eV (20% of the mean size) in rev-vdW-DF2, 0.33 (37%) in r²SCAN+rVV10, 0.18 (21%) in optB88-vdW and 0.27 (30%) in RPBE. These are too few for a pass.", "A lower arrangement may exist. A fragment that is no step's reactant has seldom had such a start.", "Of 161 random states and tops on covered faces, a search twice as long from another seed found one lower by over 0.1 eV for 29 (18%), by 1.12 eV at most, and only a higher one for 25. It found one for 1 of the 2 that had none.", "In 14 random cases with no spin in the narrower cells, VASP's r²SCAN+rVV10 gave the saddles' heights over their two ends within 0.008 eV of this program's on average (1.0% of their mean size), and 0.04 eV at worst."], "outcome": "The top is a saddle that was converged on DFT's forces, with a negative curvature along its mode. DFT relaxations from its two sides gave the structures before and after it. Those could stop at 0.05 eV/Å, so either may be a shelf and no true minimum.", "top_above_the_reactants_eV": {"covered": {"rev-vdW-DF2": 0.66, "r²SCAN+rVV10": 0.61, "optB88-vdW": 0.71, "RPBE": 0.88, "range": "0.27 eV, 38% of their mean size (0.10 eV without RPBE)"}, "clean": {"rev-vdW-DF2": 0.65, "r²SCAN+rVV10": 0.62, "optB88-vdW": 0.68, "RPBE": 0.74}}, "top_above_the_free_molecule_eV": {"covered": {"r²SCAN+rVV10": -0.65, "optB88-vdW": -0.48, "RPBE": 0.16, "signs": "differ, but only by RPBE's"}, "clean": {"rev-vdW-DF2": -0.54, "r²SCAN+rVV10": -0.67, "optB88-vdW": -0.51, "RPBE": -0.02}}, "top_above_the_products_eV": {"covered": {"rev-vdW-DF2": 2.1, "r²SCAN+rVV10": 2.27, "optB88-vdW": 1.96, "RPBE": 1.62, "range": "0.65 eV, 33% of their mean size (0.31 eV without RPBE)"}, "clean": {"rev-vdW-DF2": 1.95, "r²SCAN+rVV10": 2.09, "optB88-vdW": 1.99, "RPBE": 1.98}}, "reaction_energy_eV": {"covered": {"r²SCAN+rVV10": -1.66, "optB88-vdW": -1.26, "RPBE": -0.74, "signs": "agree"}, "clean": {"rev-vdW-DF2": -1.3, "r²SCAN+rVV10": -1.47, "optB88-vdW": -1.31, "RPBE": -1.24}}, "rise_of_the_top_from_the_clean_face_eV": {"r²SCAN+rVV10": 0.02, "optB88-vdW": 0.03, "RPBE": 0.18, "signs": "too near zero to tell"}, "rates": {"about": "By transition-state theory, at kT/h over the highest in free energy of the top and the two sides, with no tunnelling, diffusion or count of equivalent paths. Where two fragments meet, a constant is per site, and is to be multiplied by both coverages. The adsorbate's atoms vibrate harmonically on a rigid slab, with imaginary modes and those under 50 cm⁻¹ raised to that, which understates the entropy of what is loosely bound. They leave out the layer's own vibrations and the entropy of its arrangements.", "°C": [200, 300, 400], "forward": {"rev-vdW-DF2_zero_point_change_to_the_top_eV": -0.16, "rev-vdW-DF2_prefactor_over_the_top_at_300_°C_per_s": "9.9e+11", "log10_rate_constant_per_s": {"rev-vdW-DF2": [6.6, 7.6, 8.3], "r²SCAN+rVV10": [7.2, 8.0, 8.6], "optB88-vdW": [6.2, 7.2, 7.9], "RPBE": [4.3, 5.7, 6.6], "range": [2.9, 2.3, 2.0], "range_without_RPBE": [1.0, 0.8, 0.7]}}, "backward": {"rev-vdW-DF2_zero_point_change_to_the_top_eV": -0.03, "rev-vdW-DF2_prefactor_over_the_top_at_300_°C_per_s": "1.3e+13", "log10_rate_constant_per_s": {"rev-vdW-DF2": [-9.0, -5.1, -2.4], "r²SCAN+rVV10": [-10.9, -6.7, -3.7], "optB88-vdW": [-7.6, -3.9, -1.4], "RPBE": [-3.9, -0.9, 1.2], "range": [7.0, 5.8, 4.9], "range_without_RPBE": [3.3, 2.8, 2.3]}}, "from_the_gas": {"about": "Of an ideal gas that is trapped at every collision, and then either leaves or takes this step, on 15 sites a nm². It assumes a free way to where the path begins, which may be a ready hole in the layer, so the real chance may be orders of magnitude lower.", "collisions_per_site_and_s_at_10_Pa": [20000.0, 18000.0, 16000.0], "log10_chance_per_collision_if_the_way_in_is_free": {"rev-vdW-DF2": [0.0, 0.0, 0.0], "r²SCAN+rVV10": [0.0, 0.0, 0.0], "optB88-vdW": [0.0, 0.0, 0.0], "RPBE": [-4.0, -3.8, -3.6], "range": [4.0, 3.8, 3.6], "range_without_RPBE": [0.0, 0.0, 0.0]}}}, "in_rev-vdW-DF2": {"apart": {"NH3*": "N to 1 Mo", "H*": "H to 2 Mo", "NH2*": "N to 2 Mo"}, "along_the_path": {"before": {"eV_against_the_top_on_the_structures_mesh": -0.49, "parting_N1–H3_Å": 1.02, "bonded": "N to 1 Mo"}, "top": {"eV_against_the_top_on_the_structures_mesh": 0.0, "parting_N1–H3_Å": 1.35, "bonded": "N to 2 Mo; H to 1 Mo"}, "after": {"eV_against_the_top_on_the_structures_mesh": -1.88, "parting_N1–H3_Å": 2.77, "bonded": "N to 2 Mo; H to 2 Mo"}}, "at_the_top": {"bonds_to_the_slab_Å": {"N1–Mo(s)": [2.26, 2.29], "H3–Mo(s)": [1.87]}, "own_bonds_Å": {"N1–H2": 1.03, "N1–H3": 1.35, "N1–H4": 1.03}, "bader_charge_e": -0.3, "bader_charges_e": {"N1": -1.1, "H2": 0.37, "H3": 0.04, "H4": 0.38}, "work_function_eV": {"the_layer_alone": 3.55, "with_it": 3.36}, "wavenumbers_cm-1": "1233i 97 227 401 427 548 904 1074 1458 1541 3321 3408", "to_the_nearest_spectators_Å": ["H3–H(l) 2.87", "H3–H(l) 3.68", "H2–H(l) 4.81"], "structure_Å": "N1 0.00 0.00 1.66; H2 0.20 -0.66 2.42; H3 1.17 0.68 1.69; H4 -0.60 0.75 2.03; Mo(s) -1.06 -1.00 -0.07; Mo(s) 1.36 0.37 -0.15; H(l) 3.81 -0.07 2.52; H(l) 1.20 4.31 2.32; H(l) 4.41 -2.98 2.62"}}, "notes": ["Some of the clean face's values are from a cell of another width."], "doubts": ["The barrier to getting through the layer from the gas has no estimate here, and may be what limits this step."], "run_times": ["a search for a fragment's layers with the learned potential PET-MAD (225 atoms): 10,186 s on 16 vCPUs (AMD EPYC).", "anneals by molecular dynamics, and relaxations with a learned potential, and not DFT (141 atoms): 88 s on one shared H100.", "relaxations with a learned potential, and not DFT (141 atoms): 3 s on one shared H100.", "rev-vdW-DF2 relaxation of a slab in our DFT code, 4 runs (141 atoms): 270 to 984 s each on 16 vCPUs (AMD EPYC).", "rev-vdW-DF2 single point on a slab in our DFT code, with a search for lower electronic states, 4 runs (141 to 145 atoms): 96 to 876 s each on 16 vCPUs (AMD EPYC, Intel Xeon).", "a search for a fragment's poses with the learned potential PET-MAD (103 atoms): 135 s on 16 vCPUs (Intel Xeon).", "a search for a step's saddles with the learned potential PET-MAD, 2 runs (103 to 145 atoms): 880 to 3,426 s each on 16 vCPUs (AMD EPYC).", "a search for a fragment's poses among spectators with the learned potential PET-MAD (145 atoms): 941 s on 16 vCPUs (Intel Xeon).", "rev-vdW-DF2 search for a saddle and its ends in our DFT code, with the learned potential PET-MAD choosing the steps (145 atoms): 3,735 s on 16 vCPUs (Intel Xeon).", "r²SCAN+rVV10 single point on a slab in our DFT code, with a search for lower electronic states, 2 runs (141 to 145 atoms): 347 to 362 s each on 16 vCPUs (AMD EPYC).", "optB88-vdW single point on a slab in our DFT code, with a search for lower electronic states, 2 runs (141 to 145 atoms): 115 to 267 s each on 16 vCPUs (AMD EPYC, Intel Xeon).", "RPBE single point on a slab in our DFT code, with a search for lower electronic states, 2 runs (141 to 145 atoms): 74 to 75 s each on 16 vCPUs (AMD EPYC).", "rev-vdW-DF2 force constants of an adsorbate by finite differences in our DFT code (145 atoms): 1,877 s on 16 vCPUs (Intel Xeon)."]}